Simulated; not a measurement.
{"material": "amorphous Zn₀.₈Sr₀.₂O₁ on GaN", "family": "amorphous insulators on GaN and silicon carbide", "design": {"channel": "GaN", "host": "Zn", "guest": "Sr", "share": 0.2, "nitrogen": 0}, "what": "one cell of amorphous Zn₀.₈Sr₀.₂O₁", "formula": "Sr13Zn52O65", "method": "Quenched from the melt with the learned potential PET-MAD, which also gave the vibrations, and relaxed with its cell in r²SCAN (our DFT code). The gap with vibrations is from one snapshot, so its difference from the gap at rest is noisy. A gap is at Γ. It passes over one filled level for every 20 anions, and up to as many empty ones that are spread over fewer than ten atoms. The optical permittivity is from r²SCAN in VASP.", "check_against_measurements": {"summary": "Barriers for holes were compared with 18 photoemission values from three groups, mostly of simple oxides on GaN. A change of insulator within one group's values was 0.63 eV off, against 1.03 eV for predicting no change, but among the metal oxides alone it was hardly better than predicting no change. Barriers for electrons failed the same check (1.6 eV off, no better than no change), and oxynitrides, the interface's own dipole and the other properties are unchecked.", "properties": {"barrier for holes": {"bar": "missed, with an error in a change of 0.63 eV, where 0.5 was allowed and predicting no change gives 1.03", "least_change_taken_as_resolved": "0.65 eV"}}, "failed": {"barrier for electrons": "an error in a change of 1.63 eV, against a bar of 0.50 and 1.60 for predicting no change"}}, "known_limit": "Against 12 measured cases on GaN and SiC, ten of this method's conduction edges were within about 0.8 eV, as often high as low. MgO's was about 3 eV too low, and that of an oxide of Al and Ti 1.5 eV too high. So a change in the barrier for electrons between insulators was no better than predicting none.", "caveats": ["By our own rule, a cell is partly crystallised if its cations' strongest Bragg peak is over half a perfect crystal's. Glassy ones have 0.15 to 0.4 of it, and some lie between.", "The hybrid's gaps of these glasses can miss those of real films by about 2 eV either way. Silica's is 9.9 eV against a measured 8.9 (Afanas'ev and Stesmans, 2000), and MgO's barriers on GaN are 2.3 eV for holes and 0.1 for electrons, against a measured 1.2 and 2.8 (Supardan and colleagues, 2019)."], "quench_ps": 15.3, "partly_crystallised": false, "density_g_cm3": 5.039, "optical_permittivity_zz": 3.898, "gap_ev": {"r2scan": 1.679, "hse06": 2.815, "dielectric_dependent_pbe0": 3.601, "dielectric_dependent_pbe0_with_vibrations": 3.405}, "cations": {"Sr": {"anions_around": 6.231, "median_bond_angstrom": 2.569}, "Zn": {"anions_around": 3.827, "median_bond_angstrom": 1.97}}, "largest_force_left_ev_angstrom": 0.127, "structure_from_learned_potential": {"lattice_angstrom": [[12.367, 0.0, 0.0], [0.0, 12.367, 0.0], [0.0, 0.0, 12.367]], "sites_fractional": [["Zn", 0.3405, 0.1775, 0.9824], ["O", 0.4262, 0.8321, 0.8594], ["O", 0.3864, 0.8807, 0.0775], ["Sr", 0.8559, 0.4338, 0.5748], ["Zn", 0.133, 0.3819, 0.2437], ["Zn", 0.9448, 0.2625, 0.0795], ["O", 0.1649, 0.1677, 0.5549], ["O", 0.7541, 0.7387, 0.245], ["Zn", 0.184, 0.6224, 0.8409], ["O", 0.6976, 0.7801, 0.7697], ["O", 0.3277, 0.3341, 0.0088], ["Zn", 0.4723, 0.9498, 0.9623], ["O", 0.8989, 0.3324, 0.7377], ["O", 0.8437, 0.2722, 0.2067], ["Zn", 0.0876, 0.7375, 0.3784], ["O", 0.4624, 0.3389, 0.7145], ["O", 0.4625, 0.1032, 0.9241], ["O", 0.0096, 0.4663, 0.3015], ["Zn", 0.4217, 0.8504, 0.3842], ["Zn", 0.5537, 0.4458, 0.7729], ["O", 0.9965, 0.8631, 0.1028], ["O", 0.5396, 0.4648, 0.0253], ["Zn", 0.6153, 0.1383, 0.9414], ["O", 0.2604, 0.7061, 0.72], ["Zn", 0.7189, 0.8457, 0.9181], ["Zn", 0.6178, 0.5847, 0.9609], ["O", 0.8117, 0.969, 0.1643], ["Zn", 0.9062, 0.5182, 0.9662], ["O", 0.8385, 0.6154, 0.6554], ["O", 0.6297, 0.9652, 0.963], ["Sr", 0.4003, 0.3054, 0.2054], ["O", 0.6811, 0.4321, 0.6766], ["Zn", 0.9037, 0.1832, 0.7087], ["Zn", 0.8802, 0.3687, 0.3232], ["Zn", 0.1877, 0.1578, 0.2091], ["Zn", 0.7876, 0.6769, 0.1097], ["O", 0.2731, 0.1417, 0.8155], ["Zn", 0.7783, 0.7253, 0.5669], ["Sr", 0.6974, 0.3469, 0.0601], ["O", 0.2787, 0.3893, 0.5665], ["Zn", 0.2305, 0.6127, 0.0816], ["Sr", 0.1789, 0.8868, 0.1601], ["Zn", 0.6143, 0.522, 0.5692], ["O", 0.7766, 0.4773, 0.3841], ["Zn", 0.7443, 0.6287, 0.7767], ["O", 0.8651, 0.8918, 0.9063], ["O", 0.7877, 0.1108, 0.6403], ["Zn", 0.2764, 0.6196, 0.2977], ["Sr", 0.627, 0.9313, 0.6126], ["O", 0.594, 0.3169, 0.2391], ["O", 0.2304, 0.2828, 0.3199], ["O", 0.0958, 0.8301, 0.5088], ["O", 0.1146, 0.2994, 0.8863], ["Zn", 0.4012, 0.9982, 0.1901], ["O", 0.5429, 0.5962, 0.8201], ["Sr", 0.9335, 0.0882, 0.2602], ["Zn", 0.3902, 0.4757, 0.964], ["Zn", 0.1759, 0.0827, 0.7038], ["Zn", 0.504, 0.71, 0.5279], ["Zn", 0.3958, 0.6125, 0.7508], ["Sr", 0.5611, 0.7769, 0.1751], ["Sr", 0.9062, 0.9275, 0.7244], ["O", 0.9601, 0.0469, 0.4619], ["O", 0.1628, 0.6919, 0.21], ["Zn", 0.4811, 0.5398, 0.1525], ["Zn", 0.04, 0.5841, 0.1866], ["O", 0.7221, 0.1034, 0.3669], ["Zn", 0.1699, 0.3532, 0.0239], ["Zn", 0.9438, 0.8879, 0.4711], ["O", 0.5194, 0.0702, 0.6782], ["Zn", 0.7202, 0.6271, 0.3474], ["Zn", 0.0474, 0.158, 0.8975], ["O", 0.1654, 0.6096, 0.4059], ["O", 0.1951, 0.7186, 0.9663], ["O", 0.3261, 0.1277, 0.1358], ["Zn", 0.8837, 0.8373, 0.2141], ["Zn", 0.3486, 0.8541, 0.719], ["Sr", 0.0009, 0.7527, 0.9463], ["Zn", 0.0044, 0.3923, 0.8368], ["O", 0.025, 0.7686, 0.7453], ["O", 0.1175, 0.0401, 0.2701], ["O", 0.32, 0.9281, 0.3121], ["Zn", 0.1416, 0.8154, 0.6573], ["Zn", 0.0253, 0.1873, 0.5011], ["O", 0.9234, 0.6147, 0.0841], ["O", 0.5863, 0.58, 0.263], ["Sr", 0.6243, 0.2265, 0.6784], ["O", 0.6561, 0.6551, 0.4969], ["Zn", 0.6416, 0.4175, 0.3377], ["O", 0.5622, 0.8762, 0.4339], ["O", 0.3875, 0.6252, 0.0536], ["Zn", 0.6281, 0.9848, 0.3501], ["Zn", 0.9071, 0.9753, 0.0308], ["O", 0.0235, 0.0953, 0.7554], ["O", 0.9077, 0.2721, 0.4568], ["Zn", 0.673, 0.0078, 0.1117], ["O", 0.664, 0.1619, 0.0899], ["Zn", 0.9917, 0.6239, 0.6968], ["O", 0.5557, 0.9696, 0.2136], ["O", 0.7598, 0.5261, 0.8931], ["Zn", 0.4101, 0.0959, 0.7697], ["O", 0.6718, 0.7194, 0.0172], ["O", 0.0276, 0.5512, 0.8465], ["Zn", 0.2305, 0.2853, 0.4708], ["Zn", 0.7755, 0.373, 0.8302], ["Zn", 0.3472, 0.763, 0.9769], ["O", 0.2361, 0.944, 0.6624], ["O", 0.8161, 0.8686, 0.558], ["O", 0.0426, 0.5198, 0.5879], ["O", 0.094, 0.2682, 0.1389], ["O", 0.48, 0.802, 0.6481], ["O", 0.9606, 0.8065, 0.3408], ["O", 0.8911, 0.3642, 0.9701], ["Zn", 0.8187, 0.1211, 0.4875], ["Sr", 0.1863, 0.9926, 0.4459], ["O", 0.5353, 0.4319, 0.4581], ["Zn", 0.0486, 0.5142, 0.4396], ["Sr", 0.2697, 0.3325, 0.7634], ["O", 0.3043, 0.5151, 0.8376], ["Sr", 0.2488, 0.5825, 0.5681], ["O", 0.9679, 0.1176, 0.0187], ["O", 0.3686, 0.4988, 0.2594], ["O", 0.4523, 0.5676, 0.6086], ["Zn", 0.4705, 0.5503, 0.3735], ["Zn", 0.5457, 0.7599, 0.7875], ["O", 0.1481, 0.4844, 0.1123], ["Zn", 0.6964, 0.1979, 0.2429], ["O", 0.398, 0.6911, 0.4028], ["Zn", 0.432, 0.4043, 0.5746], ["O", 0.666, 0.2694, 0.8674]]}, "structure_after_r2scan": {"lattice_angstrom": [[12.247, -0.023, 0.053], [-0.023, 12.429, 0.641], [0.053, 0.641, 12.111]], "sites_fractional": [["Zn", 0.3376, 0.1696, 0.9649], ["O", 0.4319, 0.8365, 0.8567], ["O", 0.3699, 0.8738, 0.0828], ["Sr", 0.8576, 0.467, 0.5613], ["Zn", 0.1337, 0.3514, 0.2452], ["Zn", 0.9403, 0.2601, 0.0816], ["O", 0.1752, 0.1773, 0.5694], ["O", 0.7543, 0.7318, 0.2359], ["Zn", 0.1792, 0.6232, 0.8235], ["O", 0.6847, 0.7964, 0.7812], ["O", 0.323, 0.3234, 0.9926], ["Zn", 0.4708, 0.9465, 0.9596], ["O", 0.8946, 0.3447, 0.7337], ["O", 0.8528, 0.2709, 0.2199], ["Zn", 0.0522, 0.6984, 0.4569], ["O", 0.4438, 0.3371, 0.6914], ["O", 0.4744, 0.1017, 0.9118], ["O", 0.0409, 0.4414, 0.3309], ["Zn", 0.4789, 0.9057, 0.3752], ["Zn", 0.5468, 0.4121, 0.7751], ["O", 0.9936, 0.8615, 0.1406], ["O", 0.5235, 0.4508, 0.0314], ["Zn", 0.5948, 0.1821, 0.9524], ["O", 0.2612, 0.7143, 0.7007], ["Zn", 0.7072, 0.8278, 0.9363], ["Zn", 0.6019, 0.5702, 0.9427], ["O", 0.7989, 0.965, 0.2101], ["Zn", 0.9028, 0.5229, 0.9572], ["O", 0.8374, 0.6363, 0.654], ["O", 0.6161, 0.9189, 0.0135], ["Sr", 0.4096, 0.2998, 0.1865], ["O", 0.677, 0.4248, 0.6653], ["Zn", 0.8858, 0.2013, 0.7005], ["Zn", 0.8933, 0.3568, 0.3391], ["Zn", 0.199, 0.1362, 0.2023], ["Zn", 0.7726, 0.6532, 0.1118], ["O", 0.2785, 0.1438, 0.8154], ["Zn", 0.8024, 0.7458, 0.5308], ["Sr", 0.7037, 0.3638, 0.0681], ["O", 0.2472, 0.4041, 0.5386], ["Zn", 0.2172, 0.5914, 0.0561], ["Sr", 0.1808, 0.8519, 0.2116], ["Zn", 0.5992, 0.5277, 0.5693], ["O", 0.7804, 0.4626, 0.3712], ["Zn", 0.7478, 0.6563, 0.7742], ["O", 0.8558, 0.8784, 0.939], ["O", 0.7748, 0.1128, 0.6522], ["Zn", 0.2475, 0.5821, 0.2748], ["Sr", 0.6338, 0.9526, 0.6255], ["O", 0.5959, 0.306, 0.2448], ["O", 0.2474, 0.2529, 0.3136], ["O", 0.1127, 0.8354, 0.5084], ["O", 0.1038, 0.2861, 0.8859], ["Zn", 0.3964, 0.9886, 0.185], ["O", 0.5283, 0.5806, 0.7988], ["Sr", 0.9496, 0.0844, 0.2595], ["Zn", 0.3835, 0.472, 0.9502], ["Zn", 0.1725, 0.0832, 0.7187], ["Zn", 0.5533, 0.7398, 0.504], ["Zn", 0.3815, 0.6004, 0.7187], ["Sr", 0.5558, 0.776, 0.1737], ["Sr", 0.892, 0.9346, 0.7472], ["O", 0.9811, 0.0587, 0.4671], ["O", 0.1432, 0.6598, 0.1787], ["Zn", 0.4757, 0.5409, 0.1463], ["Zn", 0.0294, 0.547, 0.1931], ["O", 0.7273, 0.1044, 0.3869], ["Zn", 0.1662, 0.3348, 0.019], ["Zn", 0.9638, 0.9003, 0.4897], ["O", 0.5072, 0.0951, 0.6395], ["Zn", 0.7254, 0.6113, 0.3414], ["Zn", 0.0222, 0.1522, 0.9008], ["O", 0.1891, 0.6334, 0.4048], ["O", 0.1949, 0.714, 0.9429], ["O", 0.3351, 0.1233, 0.1247], ["Zn", 0.8837, 0.8178, 0.2503], ["Zn", 0.3504, 0.8583, 0.7191], ["Sr", 0.01, 0.7544, 0.9814], ["Zn", 0.9964, 0.3906, 0.8401], ["O", 0.0151, 0.7777, 0.7609], ["O", 0.1271, 0.0178, 0.2752], ["O", 0.3327, 0.9241, 0.3426], ["Zn", 0.1363, 0.8245, 0.6722], ["Zn", 0.0316, 0.1949, 0.5238], ["O", 0.912, 0.5939, 0.0899], ["O", 0.5938, 0.5634, 0.2477], ["Sr", 0.6084, 0.2531, 0.5903], ["O", 0.6816, 0.6478, 0.4896], ["Zn", 0.6345, 0.4148, 0.3312], ["O", 0.6122, 0.8856, 0.4487], ["O", 0.3763, 0.6136, 0.0394], ["Zn", 0.6976, 0.9638, 0.337], ["Zn", 0.894, 0.9631, 0.0564], ["O", 0.013, 0.1024, 0.7563], ["O", 0.9052, 0.2736, 0.493], ["Zn", 0.6669, 0.0122, 0.1166], ["O", 0.6717, 0.1664, 0.0896], ["Zn", 0.9868, 0.639, 0.7019], ["O", 0.5499, 0.9674, 0.232], ["O", 0.7557, 0.5327, 0.885], ["Zn", 0.4173, 0.1218, 0.7509], ["O", 0.6534, 0.6873, 0.0182], ["O", 0.0265, 0.547, 0.8433], ["Zn", 0.2413, 0.283, 0.4595], ["Zn", 0.7644, 0.3932, 0.8093], ["Zn", 0.3398, 0.7645, 0.9772], ["O", 0.2323, 0.9512, 0.6702], ["O", 0.8254, 0.8911, 0.5689], ["O", 0.0312, 0.5689, 0.5664], ["O", 0.0883, 0.2435, 0.1467], ["O", 0.477, 0.8033, 0.63], ["O", 0.92, 0.7719, 0.4052], ["O", 0.8879, 0.3666, 0.9709], ["Zn", 0.8311, 0.1106, 0.5011], ["Sr", 0.2018, 0.0149, 0.4562], ["O", 0.5353, 0.4287, 0.4599], ["Zn", 0.1308, 0.4951, 0.4757], ["Sr", 0.2503, 0.3365, 0.7497], ["O", 0.291, 0.5085, 0.8233], ["Sr", 0.3099, 0.7421, 0.4976], ["O", 0.9446, 0.1108, 0.0313], ["O", 0.3692, 0.494, 0.27], ["O", 0.4416, 0.5816, 0.5738], ["Zn", 0.4722, 0.5663, 0.3677], ["Zn", 0.5339, 0.7457, 0.7772], ["O", 0.1426, 0.458, 0.1046], ["Zn", 0.7041, 0.1956, 0.2534], ["O", 0.4641, 0.7214, 0.3679], ["Zn", 0.4024, 0.4293, 0.5557], ["O", 0.6373, 0.3172, 0.878]]}, "run_times": ["r²SCAN and HSE06 on the channel's crystal in our DFT code (4 atoms): 11 s on 16 vCPUs (Intel Xeon).", "melt, quench and vibrations of the glass with PET-MAD, 6 runs (130 atoms): 2,488 to 2,893 s each on 4 vCPUs (AMD EPYC).", "r²SCAN relaxation of the glass in our DFT code, 6 runs (130 atoms): 944 to 1,927 s each on 16 vCPUs (Intel Xeon).", "levels of the glass in our DFT code, once with HSE06 and twice with dielectric-dependent PBE0, 6 runs (130 atoms): 876 to 1,721 s each on 16 vCPUs (Intel Xeon).", "melt and quench of the insulator on the channel with PET-MAD, 10 runs (317 atoms): 658 to 2,556 s each on 16 vCPUs (AMD EPYC, Intel Xeon).", "r²SCAN relaxation of the stack in our DFT code, 10 runs (407 atoms): 626 to 1,497 s each on 16 vCPUs (Intel Xeon)."]}